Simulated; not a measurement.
{"formula": "ScPdP", "space_group": "Pnma", "property": "electric field gradients and quadrupole couplings", "method": {"name": "r²SCAN", "program": "dft", "known_error": "In our tests on 74 crystals, 83 quadrupole couplings of various elements lay typically 10% from the measured ones, and within 25% four times in five, though small ones can be far off."}, "notes": ["The gradients are for atoms at rest. Vzz is the tensor's principal value of largest size. A coupling is the size of eQVzz/h, for the isotope's tabulated quadrupole moment Q (Stone, IAEA, INDC(NDS)-0833, 2021)."], "caution": "Some of these results are doubtful; see the notes after them.", "structure": {"cell": {"a": 6.588, "b": 3.824, "c": 7.513}, "sites": [["Sc", "4c", 0.0347, 0.25, 0.1831], ["Pd", "4c", 0.1451, 0.25, 0.5613], ["P", "4c", 0.243, 0.25, 0.8743]], "relaxed_in": "r²SCAN", "starting_structure": "a calculated one, made by putting other elements into a structure from the Materials Project or the Crystallography Open Database and relaxing it with the learned potential PET-OMat"}, "values": {"sites": {"Sc": {"Vzz_1e21_V_per_m2": 0.83, "asymmetry": 0.77, "Vzz_axis": "at 49° to its shortest bond (to P)", "isotope": "45Sc", "quadrupole_coupling_size_MHz": 4.42, "highest_NQR_line_MHz": 0.888}, "Pd": {"Vzz_1e21_V_per_m2": null}, "P": {"Vzz_1e21_V_per_m2": 3.99, "asymmetry": 0.26}}}, "ground_state": {"method": "r²SCAN", "program": "dft", "energy_above_hull_meV_per_atom": 0, "magnetic_order": "none"}, "notes_on_the_results": {"notes": ["In 10²¹ V/m², Vzz comes out as +1.61 (asymmetry 0.83) at Pd. That isn't given as a value, since it's what is left of large parts that cancel, on which our codes have disagreed.", "At P, a coarser mesh of k-points may change the gradient by up to a quarter, or by 0.04 × 10²¹ V/m² where it is small.", "Where the asymmetry is near 1, Vzz's sign and axis say little.", "The remaining notes are on the crystal's structure and ground state.", "The ground state's bands, in r²SCAN, touch or overlap only slightly, and that functional can close a real gap."]}, "run_times": {"this_property": ["r²SCAN single point with electric field gradients, 2 runs (12 atoms): 12 s (480 k-points) and 13 s (980 k-points) on 16 vCPUs (AMD EPYC)."]}}